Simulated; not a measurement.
{"formula": "MgAlF5", "space_group": "Immm", "property": "band gap under pressure", "method": {"name": "r²SCAN, from cells of slightly less and more volume with the shape and atoms relaxed, at 0 K", "program": "dft", "known_error": "In our tests of r²SCAN on nine mostly stiff crystals without moments, the gap's dE/d ln V was on average 1.0 eV from the measured one and its dE/dP 7 meV per GPa, though a soft crystal's error per GPa can be many times that."}, "notes": ["The remaining notes are on the crystal's structure and ground state.", "The gap of a halide in r²SCAN is typically 25 to 35% too narrow, by our tests."], "caution": "The crystal's structure or ground state is in some doubt; see the notes after the results.", "structure": {"cell": {"a": 3.515, "b": 6.126, "c": 7.347}, "sites": [["Mg", "2a", 0, 0, 0], ["Al", "2c", 0.5, 0.5, 0], ["F", "2d", 0.5, 0, 0.5], ["F", "4h", 0, 0.2979, 0.5], ["F", "4i", 0, 0, 0.2575]], "relaxed_in": "r²SCAN", "starting_structure": "a calculated one, made by putting other elements into a structure from the Materials Project or the Crystallography Open Database and relaxing it with the learned potential PET-OMat"}, "values": {"gap_slope_with_pressure_meV_per_GPa": 59.9, "gap_slope_with_log_volume_eV": -6.42, "least_direct_gap_slope_with_log_volume_eV": -6.42, "hydrostatic_bulk_modulus_GPa": 107}, "ground_state": {"method": "r²SCAN", "program": "dft", "energy_above_hull_meV_per_atom": 46, "band_gap_eV": 7.92, "magnetic_order": "none"}, "notes_on_the_results": {"notes": ["With 2% less and more volume (steps of 0.02 in ln V), and the shape and atoms relaxed, the pressure changes by +2.24 and −2.05 GPa, which is a bulk modulus of 107 GPa. Each 1% of volume changes a by 0.28%, b by 0.47% and c by 0.25%.", "The r²SCAN gap changes by +129 meV when squeezed and by −128 meV when stretched, so dE/d ln V is −6.42 eV and dE/dP is 59.9 meV per GPa.", "The gap stays direct, so the least direct gap has nearly the same slope.", "The remaining notes are on the crystal's structure and ground state.", "Another structure of this formula, one built by analogy in space group C2/c, lies 9 meV per atom below the crystal."]}, "run_times": {"this_property": ["r²SCAN relaxation in a fixed cell, 6 runs (7 atoms, 540 k-points): from 6 s (2 steps) to 9 s (4 steps) on 16 vCPUs (AMD EPYC), summing to 42 s.", "r²SCAN single point with band energies, 3 runs (7 atoms, 144 k-points): from 4 s to 7 s (both of those: bands at 51 k-points) on 4 vCPUs, summing to 16 s.", "Together these used 12 vCPU-minutes."]}}